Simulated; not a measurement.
{"step": "AlHI* → AlH* + I*", "face": "Ni₂Al₃(10-11)", "about": "Part of a network of reactions for the thermal atomic layer deposition of Ni2Al3 on itself. The slab was cut from the crystal at rev-vdW-DF2's lattice (a = 4.023, c = 4.895 Å), and is 8.5 Å thick, with its lowest 56% of atoms held and Al outermost. In rev-vdW-DF2 it had the lowest surface energy of 27 endings of 9 low-index faces that aren't polar, each in its smallest cell, at chemical potentials midway between those of the film's equilibria with its two neighbouring solids. In rev-vdW-DF2's tests of this slab with Cl, CO and an adatom, a finer k-mesh than the energies' moved an energy of adsorption by up to 0.01 eV (0.9%), a wider cell (where the site was the same) by 0.01 eV (0.9%), and more held layers by 0.04 eV (2.9%), where the percentages are of those energies' mean size.", "method": "Plane-wave PAW DFT in our DFT code. rev-vdW-DF2 made the structures and vibrations, from starts that learned potentials proposed, and r²SCAN+rVV10, optB88-vdW and RPBE are single points on those structures. optB88-vdW is close kin to rev-vdW-DF2, so their agreement shows little, and RPBE has no dispersion, so it binds large fragments too weakly. A star marks what is adsorbed. Each fragment is alone in its cell on a clean face, where a film that grows is crowded and rough. Energies are electronic, with no zero-point energy unless they say so. The slab is Al60Ni30, with its lowest 50 atoms held, in a cell of 1.21 nm² by 25 Å, with a dipole correction. Its k-mesh is 2×2 shifted for structures and 3×3 for energies, which are extrapolated from a Gaussian smearing of 0.2 eV. Each energy had a search for lower electronic states. rev-vdW-DF2's also tested for a magnet, and the other methods have spin only where it found one. Wavenumbers are with the slab held still, so by the reduced mass the stretch of a bond to one of its atoms is too low, by up to about half where that atom is much the lighter. Reactants and products are each at their lowest found, and apart, from runs that aren't among those timed here. Atoms count as bonded within 1.22 times the sum of their covalent radii plus 0.1 Å, and hollows of different stacking aren't told apart.", "search": "The learned potential PET-MAD began 18 scans and 40 guesses with the bonds half made, and refined the lowest, which it also tried at 24 other places. Another learned potential climbed from 32 copies of the lowest tops. DFT tried 4 of the lowest paths, and a lower one may exist. Moves between sites and conformers are taken to be faster than the step. One calculator jumped between all these structures, which is the likely cause of any warning on its trajectory's energy.", "known_errors": ["Against 15 barriers of small molecules on Ru, Rh, Ir and NiAl, derived from measurements (three are those of functionals that match molecular beams, one of them RPBE), the mean absolute error was 0.41 eV (46% of the mean size) in rev-vdW-DF2, 0.50 (55%) in r²SCAN+rVV10, 0.35 (39%) in optB88-vdW and 0.16 (18%) in RPBE. On average rev-vdW-DF2 put the 7 from the gas 0.56 eV (77%) too low, the 5 splittings on the surface 0.29 eV (31%) too low and the 3 recombinations 0.28 eV (22%) too high. In rev-vdW-DF2, 29 differences between them of over 0.2 eV (0.87 on average) were 58% off, and 86% had the right sign. So rev-vdW-DF2 missed our pass mark (0.2 eV and 25%, with differences under 50% off and 85% right in sign). RPBE met it. Trends between faces are barely tested. No measured case had a halogen, a precursor or a large ligand, or was on Mo or a silicide.", "In all 26 whole reactions that were checked against tabulated enthalpies (of metal halides, carbonyls and RuO₄), all four methods put the way from the gaseous precursor to the film too far uphill, by a mean 1.6 to 1.9 eV a molecule (47% to 57% of the mean size). Their spread doesn't show this error, and how it's shared among the steps is unknown.", "A random 162 steps were searched again on PET-MAD alone, about three times as hard and from another seed. In rev-vdW-DF2 its top was over 0.1 eV lower (about 14% of a typical barrier) in 24, and that much higher in 11. Only 10 of the lower ones were converged saddles that lead to the products, and those were at most 0.5 eV lower.", "As a test of the program alone, VASP made r²SCAN+rVV10 single points on the same structures for 1099 steps of smaller fragments without spin. Its barriers differed from our DFT code's by a mean 0.004 eV (0.6% of their mean size), and by at most 0.03."], "outcome": "The top is a saddle that was converged on DFT's forces, with a negative curvature along its mode. DFT relaxations from its two sides gave the structures before and after it. Those could stop at 0.05 eV/Å, so either may be a shelf and no true minimum.", "top_above_the_reactants_eV": {"rev-vdW-DF2": 0.17, "r²SCAN+rVV10": 0.25, "optB88-vdW": 0.19, "RPBE": 0.46, "range": "0.29 eV, 108% of their mean size (0.08 eV without RPBE)"}, "reaction_energy_eV": {"rev-vdW-DF2": -0.48, "r²SCAN+rVV10": -0.51, "optB88-vdW": -0.49, "RPBE": -0.32, "range": "0.19 eV, 42% of their mean size (0.03 eV without RPBE)", "signs": "agree"}, "rates": {"about": "By transition-state theory, at kT/h over the highest in free energy of the top and the two sides, with no tunnelling, diffusion or count of equivalent paths. Where two fragments meet, a constant is per site, and is to be multiplied by both coverages. The adsorbate's atoms vibrate harmonically on a rigid slab, with imaginary modes and those under 50 cm⁻¹ raised to that, which understates the entropy of what is loosely bound.", "°C": [200, 300, 400], "forward": {"rev-vdW-DF2_zero_point_change_to_the_top_eV": -0.01, "rev-vdW-DF2_prefactor_over_the_top_at_300_°C_per_s": "1.7e+12", "log10_rate_constant_per_s": {"rev-vdW-DF2": [10.5, 10.8, 11.0], "r²SCAN+rVV10": [9.6, 10.1, 10.4], "optB88-vdW": [10.3, 10.6, 10.9], "RPBE": [7.4, 8.3, 8.9], "range": [3.1, 2.5, 2.1], "range_without_RPBE": [0.9, 0.7, 0.6]}}, "backward": {"rev-vdW-DF2_zero_point_change_to_the_top_eV": 0.02, "rev-vdW-DF2_prefactor_over_the_top_at_300_°C_per_s": "1.5e+12", "log10_rate_constant_per_s": {"rev-vdW-DF2": [5.2, 6.4, 7.2], "r²SCAN+rVV10": [3.9, 5.3, 6.3], "optB88-vdW": [4.8, 6.1, 7.0], "RPBE": [3.7, 5.2, 6.2], "range": [1.5, 1.2, 1.0], "range_without_RPBE": [1.3, 1.1, 0.9]}}}, "in_rev-vdW-DF2": {"apart": {"AlHI*": "Al to 4 Al; H to 1 Al", "AlH*": "Al to 4 Al", "I*": "I to 2 Al"}, "along_the_path": {"before": {"eV_against_the_top_on_the_structures_mesh": 0.0, "parting_Al1–I3_Å": 2.87, "bonded": "Al to 4 Al; H to 1 Al; I to 1 Al"}, "top": {"eV_against_the_top_on_the_structures_mesh": 0.0, "parting_Al1–I3_Å": 2.98, "bonded": "Al to 4 Al; H to 1 Al; I to 1 Al"}, "after": {"eV_against_the_top_on_the_structures_mesh": -0.45, "parting_Al1–I3_Å": 5.22, "bonded": "Al to 4 Al; H to 1 Al; I to 2 Al"}}, "at_the_top": {"bonds_to_the_slab_Å": {"Al1–Al(s)": [2.66, 2.7, 2.89, 2.9], "H2–Al(s)": [1.73], "I3–Al(s)": [2.8]}, "own_bonds_Å": {"Al1–H2": 1.76, "Al1–I3": 2.98}, "bader_charge_e": -0.89, "bader_charges_e": {"Al1": 0.63, "H2": -0.84, "I3": -0.68}, "work_function_eV": {"clean": 3.87, "with_it": 4.17}, "largest_move_of_a_slab_atom_Å": 0.16, "wavenumbers_cm-1": "9 39 84 139 154 185 594 1092 1326", "structure_Å": "Al1 0.00 0.00 1.90; H2 -0.78 -1.58 1.74; I3 2.20 -1.81 2.77; Al(s) 1.21 1.54 0.03; Al(s) -0.98 -2.03 0.09; Al(s) -1.57 1.12 0.06; Al(s) 1.98 -1.07 0.08"}}, "doubts": ["Some of these results are doubtful; see the notes after them."], "notes_on_the_results": {"doubts": ["On a rigid slab the saddle has no imaginary mode, so its lowest one is left out of the rates."]}, "run_times": ["a search for a fragment's poses with the learned potential PET-MAD (93 atoms): 158 s on 16 vCPUs (AMD EPYC).", "a search for a step's saddles with the learned potential PET-MAD (93 atoms): 673 s on 16 vCPUs (Intel Xeon).", "rev-vdW-DF2 search for a saddle and its ends in our DFT code, with the learned potential PET-MAD choosing the steps, 2 runs (93 atoms): 232 to 994 s each on 16 vCPUs (AMD EPYC, Intel Xeon).", "rev-vdW-DF2 relaxation of a slab in our DFT code (90 atoms): 31 s on 16 vCPUs (AMD EPYC).", "rev-vdW-DF2 single point on a slab in our DFT code, with a search for lower electronic states, 3 runs (90 to 93 atoms): 43 to 772 s each on 16 vCPUs (Intel Xeon).", "r²SCAN+rVV10 single point on a slab in our DFT code, with a search for lower electronic states, 2 runs (90 to 93 atoms): 135 to 303 s each on 16 vCPUs (AMD EPYC, Intel Xeon).", "optB88-vdW single point on a slab in our DFT code, with a search for lower electronic states, 2 runs (90 to 93 atoms): 32 to 61 s each on 16 vCPUs (AMD EPYC).", "RPBE single point on a slab in our DFT code, with a search for lower electronic states, 2 runs (90 to 93 atoms): 42 to 44 s each on 16 vCPUs (AMD EPYC, Intel Xeon).", "searches for saddles and their ends with a learned potential, and not DFT (93 atoms): 14 s on one shared H100.", "rev-vdW-DF2 force constants of an adsorbate by finite differences in our DFT code (93 atoms): 382 s on 16 vCPUs (Intel Xeon)."]}